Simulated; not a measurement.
{"property": "XPS core-level shifts at a defect", "host": "silicon", "formula": "Si", "space_group": "Fd-3m", "defect": "In on a site of Si next to Se on a site of Si", "symbol": "In_Si–Se_Si(+1)", "charge": 1, "series": ["Core-level shifts of In in silicon", "Core-level shifts of Se in silicon", "Core-level shifts of the host's atoms around a guest on a site of Si next to Se on a site of Si in silicon"], "method": "Every value is calculated by DFT, and not measured, in the plane-wave PAW program VASP 6.6.1. The cell has 216 sites, on a lattice from r²SCAN in our DFT code, with one mean-value k-point, a cutoff of 320 eV and the PAW files In_d, Se_GW and Si_GW. The start is the lowest state of this charge in an earlier search of many sites, shapes and spins, in r²SCAN and HSE06. Its relaxation is in the meta-GGA r²SCAN, as a closed shell. That state's bonds, charges and core levels are used to choose at most three atoms, within 5.5 Å of the defect. On that structure, r²SCAN, the screened hybrid HSE06 and the GGA PBEsol give each one's binding energy as the difference of two total energies (ΔSCF), without and with a whole core hole. Its electron leaves the cell, the valence electrons relax, and the atoms and the other core electrons are held. The hole has no spin, and there is no spin–orbit coupling. Such an energy holds a constant of the PAW file, so only its shift is given, from a reference in the same supercell. Our own code aligns each cell with the perfect one by its far atoms' core levels, and takes out the potential of a charged defect's images, as Kumagai and Oba's point charges (Phys. Rev. B 89, 195205) in the crystal's calculated static permittivity. The warm-ups start from neutral atoms' density, which in a charged cell draws a harmless warning from VASP's mixer (BRMIX).", "definitions": "A positive shift is to a higher binding energy. It's that between two peaks of one sample, with one Fermi level, in the limit of few defects. A defect that moves the Fermi level also moves all the peaks together, which isn't counted. A charged defect's own potential is counted, with no screening by free carriers or by a nearby defect of the other sign. The initial-state part is from the Kohn–Sham core level in the ground state, and the screening part is the rest, which is negative where the electrons screen the hole better than at the reference. The final state is the one that an SCF with a closed shell reached, and there are no satellites, widths or intensities. Few atoms lie beside a dilute defect, so a shift doesn't show that its peak could be seen. A small v is a vacancy.", "lab_check": "This method missed its lab check, whose mark was a mean miss of 25%. On 36 shifts of a host's atom with one or two known bonds changed, r²SCAN's mean miss was 0.63 eV, or 56% of the measured shifts' mean size (59% in HSE06 and 52% in PBEsol). Of the 34 that were measured at 0.3 eV or more, it gave 33 the right sign and 1 almost no shift, but it gave the smaller shift of Si–H in silicon the wrong sign. All are lines of O, C, Si, Ge or As, so no metal's line was checked, and none was measured at a lone defect in a bulk crystal. They are of the same bond at a surface, at an interface or in a film, where its strain, screening and charge differ. Our shift was too large in 13 of the 14 where our defect was charged (mostly O–H), and too small in 15 of the 22 where it was neutral. On 6 shifts between two forms of a guest, mostly in heavily doped or implanted samples, r²SCAN's mean miss was 2.55 eV (89%), with every sign right. Most of that miss is from two shifts in SiO₂ between forms of opposite charge, which it made about 2.5 times too large.", "known_error": "In our tests in r²SCAN, a cell about twice as large moved 35 shifts at 16 charged defects by a mean 0.02 eV (1.5% of their mean size) and at most 0.08, and 12 shifts at 6 neutral ones by a mean 0.04 eV (6%) and at most 0.15, at a deep defect in silicon. A cutoff of 600 eV with harder PAW files for the light elements moved 20 shifts by a mean 0.01 eV (0.7%). Like atoms' core levels in the perfect cells differ by up to 0.04 eV, and mostly by under 0.01, so a shift of under 0.1 eV means little. Searching 61 defects again, with three times the random moves, found a lower state at 7 of their 183 stable charges (4%).", "notes": ["With one k-point, atoms that should be alike beside a deep defect in silicon can differ in their places and shifts, and the most shifted of them is the one given. ", "In our tests on a few gas molecules, the frozen core of this PAW file for Si made Si 2p shifts about 10% larger than all-electron ΔSCF's in PySCF with bonds to F or Cl, and about 20% with bonds to O."], "lines": [{"line": "In 3d", "atom": "In1", "which": "the defect's own In", "neighbours_in_r²SCAN": "3 Si at 2.50 Å and 1 Se at 2.77 Å", "against": "the line of In_Si(-1) in the same crystal", "shift_eV": {"r²SCAN": 1.24, "HSE06": 1.26, "PBEsol": 1.12}, "agreement_between_methods": "The three methods agree on the sign. They span 0.14 eV, or 12% of their mean size.", "parts_in_r²SCAN_eV": {"initial_state": 1.09, "screening": 0.15}, "alignment_and_images_included_in_r²SCAN_eV": 0.43, "reference_sites_in_r²SCAN": [{"neighbours": "4 Si at 2.52 Å"}]}, {"line": "Se 3d", "atom": "Se2", "which": "the defect's own Se", "neighbours_in_r²SCAN": "3 Si at 2.45 Å and 1 In at 2.77 Å", "against": "the line of Se_Si(0) in the same crystal", "note": "With the hole in the reference the far atoms feel only part of the charge that they do of a hole in the perfect crystal (64% in r²SCAN, 72% in HSE06 and 62% in PBEsol). So some charge may have fallen towards that hole, or another final state may lie close by, and this shift is less sure.", "shift_eV": {"r²SCAN": 0.75, "HSE06": 0.81, "PBEsol": 0.66}, "agreement_between_methods": "The three methods agree on the sign. They span 0.15 eV, or 20% of their mean size.", "parts_in_r²SCAN_eV": {"initial_state": 0.54, "screening": 0.21}, "alignment_and_images_included_in_r²SCAN_eV": 0.22, "reference_sites_in_r²SCAN": [{"neighbours": "4 Si at 2.51 to 2.56 Å"}]}, {"line": "Si 2p", "atom": "Si4", "which": "the Si whose bonds the defect changes most, or one of several such, which is on or near a site of its own, 2.5 Å from the nearest part of the defect", "neighbours_in_r²SCAN": "3 Si at 2.34 to 2.36 Å and 1 Se at 2.45 Å", "against": "the line of Si in the perfect crystal", "note": "With the hole the lowest empty level lies only 0.12 eV in PBEsol above the highest filled one, at this k-point, and the far atoms feel only part of the charge that they do of a hole in the perfect crystal (70% in PBEsol). So some charge may have fallen towards that hole, or another final state may lie close by, and this shift is less sure.", "shift_eV": {"r²SCAN": 1.16, "HSE06": 1.24, "PBEsol": 1.03}, "agreement_between_methods": "The three methods agree on the sign. They span 0.21 eV, or 18% of their mean size.", "parts_in_r²SCAN_eV": {"initial_state": 1.21, "screening": -0.05}, "alignment_and_images_included_in_r²SCAN_eV": 0.23, "reference_sites_in_r²SCAN": [{"neighbours": "4 Si at 2.36 Å"}]}], "structure_in_r²SCAN": {"shape": "One In lies on a 4-fold site of Si, with 3 Si at 2.50 Å and 1 Se at 2.77 Å. One Se lies on a 4-fold site of Si, with 3 Si at 2.45 Å and 1 In at 2.77 Å. Those two atoms are 2.77 Å apart.", "largest_force_eV_per_Å": 0.02, "triplet_above_the_closed_shell_at_this_structure_and_k_point_eV": 0.88, "nearest_and_most_shifted_atoms": {"columns": "atom, x, y and z (Å from the defect's middle), and initial-state shift (eV; In 3d, Se 3d and Si 2p) from its own site in the perfect crystal, or for one of the defect's own atoms from its reference", "rows": ["In1 -0.800 0.795 0.800 +1.09", "Se2 0.800 -0.795 -0.800 +0.54", "Si3 2.153 -2.156 0.727 +1.21", "Si4 -0.727 -2.156 -2.152 +1.21", "Si5 2.158 0.730 -2.158 +1.19", "Si6 -2.135 2.135 -0.837 -0.16", "Si7 0.837 2.135 2.135 -0.16", "Si8 -2.138 -0.842 2.138 -0.14", "Si9 -3.417 0.649 3.417 +0.15", "Si10 -3.417 3.417 0.648 +0.14", "Si11 -0.648 3.417 3.418 +0.14", "Si12 3.457 -0.719 -3.457 +0.37", "Si13 0.721 -3.455 -3.455 +0.37", "Si14 3.455 -3.455 -0.720 +0.37", "Si15 3.429 2.041 -0.663 +0.41", "Si16 0.663 2.041 -3.429 +0.41", "Si17 3.428 -0.663 2.040 +0.41", "Si18 -2.041 -3.430 -0.660 +0.41", "Si19 0.660 -3.430 2.042 +0.41"]}, "references": {"In_Si(-1)": "One In lies on a 4-fold site of Si, with 4 Si at 2.52 Å.", "Se_Si(0)": "One Se lies on a 4-fold site of Si, with 4 Si at 2.51 to 2.56 Å."}, "primitive_cell_Å": ["0.0000 2.7221 -2.7221", "-2.7221 -2.7221 0.0000", "0.0000 2.7221 2.7221"], "supercell_matrix": [[-3, -6, -3], [-3, 0, 3], [-3, 0, -3]], "nearest_image_Å": 16.3}, "run_times": ["r²SCAN relaxation in VASP, with core levels and a triplet's single point, 3 runs (216 atoms): 715 to 1,654 s each on 16 vCPUs (AMD EPYC, Intel Xeon).", "r²SCAN relaxation of the perfect cell in VASP, with core levels and Bader charges (216 atoms): 466 s on 16 vCPUs (AMD EPYC).", "r²SCAN single point in VASP, and its Bader charges in critic2 (216 atoms): 447 s on 16 vCPUs (Intel Xeon).", "r²SCAN single points without a core hole and with each, in VASP, from a semilocal warm-up, 4 runs (216 atoms): 488 to 2,796 s each on 16 vCPUs (AMD EPYC, Intel Xeon).", "HSE06 single point without a core hole, in VASP, from a semilocal warm-up, 4 runs (216 atoms): 1,047 to 1,316 s each on 16 vCPUs (AMD EPYC, Intel Xeon).", "HSE06 single point with a core hole, in VASP, from a semilocal warm-up, 6 runs (216 atoms): 869 to 1,586 s each on 16 vCPUs (AMD EPYC).", "PBEsol single points without a core hole and with each, in VASP, from a semilocal warm-up, 4 runs (216 atoms): 297 to 1,633 s each on 16 vCPUs (AMD EPYC).", "PBEsol single point without a core hole, in VASP, from a semilocal warm-up (216 atoms): 156 s on 16 vCPUs (AMD EPYC)."]}